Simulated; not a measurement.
{"molecule": "HfCpH", "what": "How (cyclopentadienyl)hydridohafnium ionises, takes up an electron and breaks into ions, in the gas", "formula": "C5H6Hf", "ligands": {"Cp": "cyclopentadienyl"}, "about": "Each species is calculated as one molecule in vacuum, in its lowest form found. Molecules are chosen to fill series, and some have never been made.", "series": ["The ions of MCpH, in the gas", "The ions of HfHX, in the gas", "The ions of HfCpX, in the gas", "The ions of HfCpₙH, in the gas", "The ions of HfCp₂₋ₙHₙ, in the gas", "The ions of HfCpHₙ, in the gas", "Ions by the loss of Cp from MCpH, in the gas", "Ions by the loss of X from HfHX, in the gas", "Ions by the loss of Cp from HfCpX, in the gas", "Ions by the loss of Cp from HfCpHₙ, in the gas", "Ions by the loss of H from MCpH, in the gas", "Ions by the loss of H from HfHX, in the gas", "Ions by the loss of X from HfCpX, in the gas", "Ions by the loss of H from HfCpₙH, in the gas", "Ions by the loss of H from HfCpHₙ, in the gas"], "method": {"program": "PySCF 2.15.1, with density fitting. Our own code converges most of its orbitals, by direct minimisation, moves the atoms, and does some of its sums in a faster order.", "structures": "Relaxed in ωB97X-D3(BJ) and def2-TZVP (def2-SVP on C and H past 12 atoms), with core potentials beyond Kr, and with diffuse s and p functions for an anion. Differences of its forces gave the harmonic vibrations. Hirshfeld's charges and spins rest on spherical, spin-restricted Hartree–Fock atoms in their ground configurations, with fractional fillings.", "search": "A neutral's shapes, conformers and spins were searched with the learned potential OrbMol-v2, and then with DFT. Each ion was relaxed in its likely spins, first in def2-SVP, from the neutral's structure, from forms that the potential proposed and, with up to 8 atoms, from stretched and bent ones. It's the lowest form that any start reached, even if its bonds changed. Other isomers weren't searched for, and may lie lower.", "energies": "Differences of single points on those structures, with all electrons and scalar relativity (X2C), in x2c-TZVPPall with diffuse s, p and d functions (on H, x2c-TZVPall with a diffuse s). Each electronic state is the lowest found in ωB97X-D3(BJ), and the other methods start from it. Open shells are unrestricted, and so is a singlet where that was found to lower it. The main method is ωB97M-V, whose VV10 term is added after convergence, and B2GP-PLYP is a double hybrid. Each species has the spin that is lowest in ωB97M-V, unless all three other functionals put another lower. PBE0, and r²SCAN more so, tend to spread a hole or an extra electron too widely, which makes such ions too stable. An anion counts only if it holds its electron, in ωB97M-V and at its own structure, since the energy of one that doesn't depends on the basis.", "CCSD(T)": "On BHandHLYP's determinant of the same state, in x2c-QZVPPall with diffuse s to f functions (on H, x2c-TZVPPall with diffuse s and p). The empty orbitals are cut to the natural ones with fillings over about 10⁻⁴, and MP2 adds the rest. The valence is correlated, with the outer core of groups 1 to 12 and the filled d shell of groups 13 and 14. It isn't extrapolated to a complete basis.", "shared_terms": "Every method's value includes the same spin–orbit shift, from two-component X2C with Boettger's screening, in a split-valence basis, with 30% exact and 70% non-collinear Slater exchange, whose spin part is scaled where a transition metal's spin would otherwise change. In tests that scaling itself lowered a state by up to 0.14 eV (2% of an ionisation energy), and which states had it isn't recorded. The shift can also miss much of a degenerate level's lowering, which matters most in small radicals of heavy metals. Adiabatic values and thresholds are for 0 K, with the same unscaled zero-point energies. Vertical ones have none. An affinity is positive where the anion lies below the neutral.", "neutrals_whose_search_was_refined_in_PBE0-D3(BJ)_in_dft": ["HfH", "Cp"]}, "checks_against_measurements": ["On 24 measured vertical ionisation energies of transition metals' compounds (d⁰ and d¹⁰ halides and oxides, metallocenes and two carbonyls), ωB97M-V is off by a mean of 0.22 eV (2.3%), which passes the limit of 5% that was set beforehand, as do its trends. It had no case like this one, so this counts as unchecked.", "On 23 measured adiabatic ionisation energies of transition metals' compounds (small oxides, carbonyls, Cp compounds and three monofluorides), ωB97M-V is off by a mean of 0.22 eV (2.9%), which passes the limit of 5% that was set beforehand, as do its trends. It had no case like this one, so this counts as unchecked.", "On 36 measured adiabatic electron affinities of transition metals' compounds (mostly oxides and carbonyls, with only two halides), ωB97M-V is off by a mean of 0.20 eV (9.8%), which passes the limit of 12% that was set beforehand, as do its trends. It had no case like this one, so this counts as unchecked.", "On 14 measured vertical detachment energies (two thirds of them of metal halides' closed-shell anions), ωB97M-V is off by a mean of 0.13 eV (2.7%), but that is too few to judge. It gave no value for 1 more. Its mean signed error is -2.0%, and its largest is 0.22 eV. Its differences between related molecules are 17% off, and 5 of the 5 that are clearly not zero have the right sign. The other methods' mean errors are PBE0-D3(BJ) 11.1% on 14, r²SCAN-D4 15.0% on 14, B2GP-PLYP-D3(BJ) 5.4% on 14, CCSD(T) 1.2% on 14.", "On 16 measured thresholds of dissociative ionisation (of halomethanes, three hydrides and three carbonyls), ωB97M-V is off by a mean of 0.25 eV (2.1%), which passes the limit of 3% that was set beforehand, as do its trends. It had no case like this one, so this counts as unchecked.", "Vertical affinities and the other thresholds have no check of their own."], "check_of_the_search": "120 of these molecules, of up to 25 atoms, were drawn at random and calculated again from other starts, with twice the search. Of 63 main-group ones, 59 kept their ionisation energies and adiabatic affinity within 0.05 eV (about 0.5% of an ionisation energy), and in 1 a value changed by over 0.2 eV or only one search found the ion. Of 57 with a transition metal, 54 kept their ionisation energies and adiabatic affinity within 0.05 eV (about 0.5% of an ionisation energy), and in none a value changed by over 0.2 eV or only one search found the ion.", "check_in_a_second_code": "Psi4 1.11 repeated ωB97M-V's single points for 56 small molecules drawn at random, from its own first guess and with no search for the electronic state. Of 99 adiabatic ionisation energies and affinities, 88 agree within 0.02 eV (about 0.2% of an ionisation energy, or 1% of an affinity), and 9 differ by over 0.1 eV. In 8 of those Psi4's total energies are the higher, as they would be if it stopped in a higher state. The median difference is 0.3 meV. ", "doubts": ["Some of these results are doubtful; see the notes after them."], "ionisation": {"vertical_ionisation_energy": {"eV": {"ωB97M-V": 6.6, "PBE0-D3(BJ)": 6.57, "r²SCAN-D4": 6.69, "B2GP-PLYP-D3(BJ)": 6.48, "CCSD(T)": 6.56}, "agreement": "They agree on its sign, and span 0.21 eV (3% of ωB97M-V's).", "of_which_eV": {"spin–orbit": 0.1}}, "adiabatic_ionisation_energy": {"eV": {"ωB97M-V": 6.23, "PBE0-D3(BJ)": 6.09, "r²SCAN-D4": 6.13, "B2GP-PLYP-D3(BJ)": 6.14, "CCSD(T)": 6.24}, "agreement": "They agree on its sign, and span 0.15 eV (2% of ωB97M-V's).", "of_which_eV": {"zero-point": 0.06, "spin–orbit": 0.06}}, "the_ion's_relaxation_from_the_neutral's_structure_in_ωB97M-V_eV": -0.38, "the_orbital_that_is_emptied_in_ωB97M-V": {"percent_on": {"Hf 5d": 57, "Hf 6s": 37, "beyond the free atoms' filled and partly filled shells": 4}, "rms_radius_Å": 1.7, "note": "One of the two states is a broken-symmetry singlet, which can make this orbital too local.", "without_that_electron_it_is_a": "doublet"}}, "attachment": {"vertical_electron_affinity": {"eV": {"ωB97M-V": 0.27, "PBE0-D3(BJ)": 0.33, "r²SCAN-D4": 0.41, "B2GP-PLYP-D3(BJ)": 0.26, "CCSD(T)": 0.47}, "agreement": "They agree on its sign, and span 0.21 eV (78% of ωB97M-V's).", "of_which_eV": {"spin–orbit": 0.01}}, "adiabatic_electron_affinity": {"eV": {"ωB97M-V": 0.3, "PBE0-D3(BJ)": 0.36, "r²SCAN-D4": 0.44, "B2GP-PLYP-D3(BJ)": 0.31, "CCSD(T)": 0.51}, "agreement": "They agree on its sign, and span 0.21 eV (70% of ωB97M-V's).", "of_which_eV": {"zero-point": 0.05, "spin–orbit": -0.02}}, "anion's_vertical_detachment_energy": {"eV": {"ωB97M-V": 0.3, "PBE0-D3(BJ)": 0.35, "r²SCAN-D4": 0.42, "B2GP-PLYP-D3(BJ)": 0.3, "CCSD(T)": 0.5}, "agreement": "They agree on its sign, and span 0.20 eV (67% of ωB97M-V's).", "of_which_eV": {"spin–orbit": -0.01}}, "the_ion's_relaxation_from_the_neutral's_structure_in_ωB97M-V_eV": -0.02, "the_extra_electron's_orbital_in_the_relaxed_anion_in_ωB97M-V": {"percent_on": {"Hf 5d": 76, "C 2p": 12, "Hf 6s": 8}, "rms_radius_Å": 1.8, "note": "One of the two states is a broken-symmetry singlet, which can make this orbital too local.", "without_that_electron_it_is_a": "singlet"}}, "breaking": {"a_threshold_is": "The least energy that an electron has to bring, for two parts at rest in their lowest forms. An ion can appear later than that, since no barrier or rate of breaking is calculated, and attachment happens only at the molecule's resonances, which aren't calculated either. A negative threshold means that the step gives out energy. To break a bond into neutrals or an ion pair, an electron usually has to excite the molecule first, which can take several eV more than the energy given. Only the breaks that are listed were calculated, and another, such as one within a ligand or the loss of H2 or HX, may need less.", "breaks": [{"parts": [{"species": "HfH", "name": "hafnium monohydride", "spins": {"HfH": "doublet", "HfH⁺": "singlet", "HfH⁻": "triplet"}, "in_ωB97M-V_eV": {"adiabatic ionisation energy": 6.77, "adiabatic electron affinity": 0.22}}, {"species": "Cp", "name": "cyclopentadienyl radical", "spins": {"Cp": "doublet", "Cp⁺": "triplet", "Cp⁻": "singlet"}, "in_ωB97M-V_eV": {"adiabatic ionisation energy": 8.32, "adiabatic electron affinity": 1.78}}], "thresholds": [{"bond dissociation energy at 0 K": "HfCpH → HfH + Cp", "eV": {"ωB97M-V": 4.54, "PBE0-D3(BJ)": 4.62, "r²SCAN-D4": 4.55, "B2GP-PLYP-D3(BJ)": 4.7, "CCSD(T)": 4.5}, "agreement": "They agree on its sign, and span 0.20 eV (4% of ωB97M-V's).", "of_which_eV": {"zero-point": -0.17, "spin–orbit": -0.11}}, {"dissociative ionisation": "e⁻ + HfCpH → HfH⁺ + Cp + 2 e⁻", "eV": {"ωB97M-V": 11.31, "PBE0-D3(BJ)": 11.37, "r²SCAN-D4": 11.33, "B2GP-PLYP-D3(BJ)": 11.44, "CCSD(T)": 11.36}, "agreement": "They agree on its sign, and span 0.13 eV (1% of ωB97M-V's).", "of_which_eV": {"zero-point": -0.16, "spin–orbit": 0.0}, "dissociation_energy_of_HfCpH⁺_into_these_in_ωB97M-V_eV": 5.08}, {"dissociative ionisation": "e⁻ + HfCpH → HfH + Cp⁺ + 2 e⁻", "eV": {"ωB97M-V": 12.86, "PBE0-D3(BJ)": 12.87, "r²SCAN-D4": 12.75, "B2GP-PLYP-D3(BJ)": 12.88, "CCSD(T)": 12.9}, "agreement": "They agree on its sign, and span 0.15 eV (1% of ωB97M-V's).", "of_which_eV": {"zero-point": -0.09, "spin–orbit": -0.11}, "dissociation_energy_of_HfCpH⁺_into_these_in_ωB97M-V_eV": 6.62}, {"dissociative attachment": "e⁻ + HfCpH → HfH⁻ + Cp", "eV": {"ωB97M-V": 4.32, "PBE0-D3(BJ)": 4.17, "r²SCAN-D4": 4.04, "B2GP-PLYP-D3(BJ)": 4.46, "CCSD(T)": 4.2}, "agreement": "They agree on its sign, and span 0.42 eV (10% of ωB97M-V's).", "of_which_eV": {"zero-point": -0.2, "spin–orbit": -0.12}, "dissociation_energy_of_HfCpH⁻_into_these_in_ωB97M-V_eV": 4.63}, {"dissociative attachment": "e⁻ + HfCpH → HfH + Cp⁻", "eV": {"ωB97M-V": 2.76, "PBE0-D3(BJ)": 2.89, "r²SCAN-D4": 2.86, "B2GP-PLYP-D3(BJ)": 2.86, "CCSD(T)": 2.69}, "agreement": "They agree on its sign, and span 0.20 eV (7% of ωB97M-V's).", "of_which_eV": {"zero-point": -0.17, "spin–orbit": -0.11}, "dissociation_energy_of_HfCpH⁻_into_these_in_ωB97M-V_eV": 3.06}, {"ion pair": "e⁻ + HfCpH → HfH⁺ + Cp⁻ + e⁻", "eV": {"ωB97M-V": 9.53, "PBE0-D3(BJ)": 9.63, "r²SCAN-D4": 9.64, "B2GP-PLYP-D3(BJ)": 9.61, "CCSD(T)": 9.55}, "agreement": "They agree on its sign, and span 0.11 eV (1% of ωB97M-V's).", "of_which_eV": {"zero-point": -0.15, "spin–orbit": 0.0}}]}, {"parts": [{"species": "HfCp", "name": "(cyclopentadienyl)hafnium", "spins": {"HfCp": "doublet", "HfCp⁺": "singlet", "HfCp⁻": "triplet"}, "in_ωB97M-V_eV": {"adiabatic ionisation energy": 5.97, "adiabatic electron affinity": 0.23}}, {"species": "H", "name": "hydrogen atom", "spins": {"H": "doublet", "H⁺": "singlet", "H⁻": "singlet"}, "in_ωB97M-V_eV": {"adiabatic ionisation energy": 13.45, "adiabatic electron affinity": 0.76}}], "thresholds": [{"bond dissociation energy at 0 K": "HfCpH → HfCp + H", "eV": {"ωB97M-V": 3.1, "PBE0-D3(BJ)": 3.01, "r²SCAN-D4": 3.1, "B2GP-PLYP-D3(BJ)": 3.03, "CCSD(T)": 2.94}, "agreement": "They agree on its sign, and span 0.16 eV (5% of ωB97M-V's).", "of_which_eV": {"zero-point": -0.14, "spin–orbit": -0.05}}, {"dissociative ionisation": "e⁻ + HfCpH → HfCp⁺ + H + 2 e⁻", "eV": {"ωB97M-V": 9.07, "PBE0-D3(BJ)": 8.91, "r²SCAN-D4": 9.0, "B2GP-PLYP-D3(BJ)": 8.96, "CCSD(T)": 9.1}, "agreement": "They agree on its sign, and span 0.19 eV (2% of ωB97M-V's).", "of_which_eV": {"zero-point": -0.12, "spin–orbit": 0.02}, "dissociation_energy_of_HfCpH⁺_into_these_in_ωB97M-V_eV": 2.84}, {"dissociative ionisation": "e⁻ + HfCpH → HfCp + H⁺ + 2 e⁻", "eV": {"ωB97M-V": 16.55, "PBE0-D3(BJ)": 16.64, "r²SCAN-D4": 16.71, "B2GP-PLYP-D3(BJ)": 16.61, "CCSD(T)": 16.54}, "agreement": "They agree on its sign, and span 0.17 eV (1% of ωB97M-V's).", "of_which_eV": {"zero-point": -0.14, "spin–orbit": -0.05}, "dissociation_energy_of_HfCpH⁺_into_these_in_ωB97M-V_eV": 10.32}, {"dissociative attachment": "e⁻ + HfCpH → HfCp⁻ + H", "eV": {"ωB97M-V": 2.87, "PBE0-D3(BJ)": 2.52, "r²SCAN-D4": 2.56, "B2GP-PLYP-D3(BJ)": 2.74, "CCSD(T)": 2.55}, "agreement": "They agree on its sign, and span 0.35 eV (12% of ωB97M-V's).", "of_which_eV": {"zero-point": -0.19, "spin–orbit": 0.02}, "dissociation_energy_of_HfCpH⁻_into_these_in_ωB97M-V_eV": 3.17}, {"dissociative attachment": "e⁻ + HfCpH → HfCp + H⁻", "eV": {"ωB97M-V": 2.34, "PBE0-D3(BJ)": 2.42, "r²SCAN-D4": 2.42, "B2GP-PLYP-D3(BJ)": 2.52, "CCSD(T)": 2.22}, "agreement": "They agree on its sign, and span 0.30 eV (13% of ωB97M-V's).", "of_which_eV": {"zero-point": -0.14, "spin–orbit": -0.05}, "dissociation_energy_of_HfCpH⁻_into_these_in_ωB97M-V_eV": 2.64}, {"ion pair": "e⁻ + HfCpH → HfCp⁺ + H⁻ + e⁻", "eV": {"ωB97M-V": 8.31, "PBE0-D3(BJ)": 8.33, "r²SCAN-D4": 8.32, "B2GP-PLYP-D3(BJ)": 8.45, "CCSD(T)": 8.38}, "agreement": "They agree on its sign, and span 0.14 eV (2% of ωB97M-V's).", "of_which_eV": {"zero-point": -0.12, "spin–orbit": 0.02}}]}], "notes": ["In ωB97M-V the lowest dissociative ionisation here is e⁻ + HfCpH → HfCp⁺ + H + 2 e⁻, at 9.07 eV. It's the lowest in the other methods too.", "In ωB97M-V the lowest dissociative attachment here is e⁻ + HfCpH → HfCp + H⁻, at 2.34 eV. It's the lowest in the other methods too."]}, "structures": [{"species": "HfCpH", "spin": "singlet", "⟨S²⟩_in_ωB97M-V": 0.52, "spins_relaxed": ["singlet", "triplet"], "electronic_energies_of_other_low_spins_over_this_one_eV": {"triplet": {"ωB97M-V": 0.19, "PBE0-D3(BJ)": 0.0, "r²SCAN-D4": -0.05, "B2GP-PLYP-D3(BJ)": 0.08}}, "starts_relaxed": {"by the learned potential": 50, "by DFT": 4}, "in_ωB97X-D3(BJ)": {"parts": [{"part": "Hf", "count": 1, "Hirshfeld_charge_e": 0.38, "Hirshfeld_spin": 0.0}, {"part": "Cp", "count": 1, "distances_Å": {"Hf–C": [2.494, 2.498, 2.515, 2.522, 2.532]}, "Hirshfeld_charge_e": -0.15, "Hirshfeld_spin": 0.0}, {"part": "H", "count": 1, "distances_Å": {"Hf–H": 1.886}, "Hirshfeld_charge_e": -0.23, "Hirshfeld_spin": 0.0}], "angles_degrees": {"Cp–Hf–H": [179]}, "zero_point_energy_eV": 2.412, "atoms_Å": "Hf 0.000 0.000 0.000; C 0.929 -2.272 0.624; C 1.444 -1.347 1.557; C 2.294 -0.455 0.865; C 2.302 -0.832 -0.500; C 1.457 -1.955 -0.645; H 0.243 -3.078 0.842; H 1.231 -1.330 2.616; H 2.855 0.358 1.303; H 2.868 -0.357 -1.288; H 1.252 -2.481 -1.566; H -1.417 1.202 -0.325"}}, {"species": "HfCpH⁺", "spin": "doublet", "⟨S²⟩_in_ωB97M-V": 0.75, "starts_relaxed": {"by the learned potential": 18, "by DFT": 3}, "in_ωB97X-D3(BJ)": {"parts": [{"part": "Hf", "count": 1, "Hirshfeld_charge_e": 0.92, "Hirshfeld_spin": 0.87}, {"part": "Cp", "count": 1, "distances_Å": {"Hf–C": [2.389, 2.4, 2.403, 2.44, 2.442]}, "Hirshfeld_charge_e": 0.2, "Hirshfeld_spin": 0.12}, {"part": "H", "count": 1, "distances_Å": {"Hf–H": 1.813}, "Hirshfeld_charge_e": -0.13, "Hirshfeld_spin": 0.01}], "angles_degrees": {"Cp–Hf–H": [105]}, "zero_point_energy_eV": 2.467, "atoms_Å": "Hf 0.000 0.000 0.000; C -2.134 -0.804 -0.711; C -2.321 0.544 -0.304; C -2.097 0.612 1.092; C -1.759 -0.682 1.548; C -1.771 -1.559 0.437; H -2.250 -1.187 -1.713; H -2.602 1.369 -0.943; H -2.159 1.506 1.699; H -1.517 -0.956 2.566; H -1.561 -2.619 0.461; H 0.237 -0.518 -1.721"}}, {"species": "HfCpH⁻", "spin": "doublet", "⟨S²⟩_in_ωB97M-V": 0.76, "spins_relaxed": ["doublet", "quartet"], "electronic_energies_of_other_low_spins_over_this_one_eV": {"quartet": {"ωB97M-V": 0.42, "PBE0-D3(BJ)": 0.13, "r²SCAN-D4": 0.13, "B2GP-PLYP-D3(BJ)": 0.32}}, "starts_relaxed": {"by the learned potential": 36, "by DFT": 6}, "in_ωB97X-D3(BJ)": {"parts": [{"part": "Hf", "count": 1, "Hirshfeld_charge_e": -0.14, "Hirshfeld_spin": 0.79}, {"part": "Cp", "count": 1, "distances_Å": {"Hf–C": [2.472, 2.486, 2.545, 2.567, 2.603]}, "Hirshfeld_charge_e": -0.58, "Hirshfeld_spin": 0.21}, {"part": "H", "count": 1, "distances_Å": {"Hf–H": 1.926}, "Hirshfeld_charge_e": -0.28, "Hirshfeld_spin": 0.0}], "angles_degrees": {"Cp–Hf–H": [175]}, "zero_point_energy_eV": 2.36, "atoms_Å": "Hf 0.000 0.000 0.000; C 0.766 -2.033 1.367; C 1.521 -2.105 0.183; C 2.350 -0.969 0.112; C 2.114 -0.177 1.268; C 1.124 -0.843 2.050; H 0.022 -2.749 1.684; H 1.433 -2.870 -0.574; H 3.040 -0.741 -0.687; H 2.638 0.728 1.537; H 0.753 -0.529 3.014; H -1.321 1.178 -0.758"}}], "notes_on_the_results": {"doubts": ["The methods disagree on the spin of HfCpH: the triplet is lower in r²SCAN-D4, by up to 0.05 eV. The relaxed HfCpH is taken as the singlet in every method.", "In ωB97M-V, HfCpH is a mixture of spins (⟨S²⟩ is 0.52, against 0.00 for a pure singlet), and no energy is corrected for that.", "HfCpH keeps 1 imaginary mode, of up to 66i cm⁻¹, which pushing the atoms that way didn't remove.", "In the reference determinant of B2GP-PLYP-D3(BJ), HfCpH⁻ is a mixture of spins (⟨S²⟩ is 1.12, against 0.75 for a pure doublet), which makes B2GP-PLYP-D3(BJ) less sure.", "In ωB97M-V, HfH⁺ is a mixture of spins (⟨S²⟩ is 0.50, against 0.00 for a pure singlet), and no energy is corrected for that.", "In the reference determinant of CCSD(T), HfCp is a mixture of spins (⟨S²⟩ is 0.97, against 0.75 for a pure doublet), which makes CCSD(T) and B2GP-PLYP-D3(BJ) less sure.", "The methods disagree on the spin of HfCp⁺: the triplet is lower in PBE0-D3(BJ) and r²SCAN-D4, by up to 0.08 eV. The relaxed HfCp⁺ is taken as the singlet in every method.", "In ωB97M-V, HfCp⁺ is a mixture of spins (⟨S²⟩ is 0.61, against 0.00 for a pure singlet), and no energy is corrected for that.", "In the reference determinant of CCSD(T), HfCp⁻ is a mixture of spins (⟨S²⟩ is 2.22, against 2.00 for a pure triplet), which makes CCSD(T) and B2GP-PLYP-D3(BJ) less sure.", "In the reference determinant of B2GP-PLYP-D3(BJ), HfCpH⁻ at the neutral's structure is a mixture of spins (⟨S²⟩ is 1.11, against 0.75 for a pure doublet), which makes B2GP-PLYP-D3(BJ) less sure.", "In ωB97M-V, HfCpH at the anion's structure is a mixture of spins (⟨S²⟩ is 0.56, against 0.00 for a pure singlet), and no energy is corrected for that."]}, "run_times": ["search over shapes, conformers and spins, with the learned potential OrbMol-v2, 2 runs (11 to 12 atoms): 37 to 45 s each on 4 vCPUs (AMD EPYC).", "ωB97X-D3(BJ) relaxations of a neutral species, with its vibrations, and its single points in four functionals and with spin–orbit coupling, and its ions at that structure, its Hartree–Fock orbitals and its dipole in small fields, in PySCF, 2 runs (11 to 12 atoms): 1,444 to 1,942 s each on 8 vCPUs (AMD EPYC).", "CCSD(T) in a quadruple-zeta basis, in PySCF, 12 runs (11 to 12 atoms): 1,058 to 2,562 s each on 16 vCPUs (AMD EPYC, Intel Xeon).", "search over the ions' shapes, conformers and spins, with the learned potential OrbMol-v2, 3 runs (10 to 12 atoms): 28 to 55 s each on 4 vCPUs (AMD EPYC).", "ωB97X-D3(BJ) relaxations of a cation, with its vibrations, and its single points in four functionals and with spin–orbit coupling, in PySCF, 2 runs (11 to 12 atoms): 960 to 1,067 s each on 8 vCPUs (AMD EPYC, Intel Xeon).", "ωB97X-D3(BJ) relaxations of an anion, with its vibrations, and its single points in four functionals and with spin–orbit coupling, in PySCF, 2 runs (11 to 12 atoms): 1,619 to 2,146 s each on 8 vCPUs (AMD EPYC).", "ωB97X-D3(BJ) relaxations of a neutral species, with its vibrations, and its single points in four functionals and with spin–orbit coupling, and its ions at that structure, its Hartree–Fock orbitals and its dipole in small fields, in PySCF, 3 runs (1 to 10 atoms): 6 to 519 s each on 4 vCPUs (AMD EPYC).", "CCSD(T) in a quadruple-zeta basis, in PySCF, 6 runs (1 to 2 atoms): 4 to 68 s each on 4 vCPUs (AMD EPYC, Intel Xeon).", "ωB97X-D3(BJ) relaxations of a cation, with its vibrations, and its single points in four functionals and with spin–orbit coupling, in PySCF, 3 runs (1 to 10 atoms): 4 to 537 s each on 4 vCPUs (AMD EPYC).", "ωB97X-D3(BJ) relaxations of an anion, with its vibrations, and its single points in four functionals and with spin–orbit coupling, in PySCF, 3 runs (1 to 10 atoms): 4 to 441 s each on 4 vCPUs (AMD EPYC).", "CCSD(T) in a quadruple-zeta basis, in PySCF, 3 runs (10 atoms): 145 to 487 s each on 8 vCPUs (AMD EPYC, Intel Xeon).", "a repeat of two charges' ωB97M-V single points, for the orbital between them, in PySCF, 3 runs (12 atoms): 180 to 189 s each on 8 vCPUs (AMD EPYC)."]}